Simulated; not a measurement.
{"formula": "CeH2CP2O6", "space_group": "C2/m", "property": "orbital make-up of the electronic states", "method": {"name": "r²SCAN+U (U = 1 eV on Ce), with Löwdin's projections of the states", "program": "dft", "known_error": "We haven't tested it with a U on an f shell, and without a U another choice of orbitals often changes a share by 10 to 60% of itself, and typically moves a centre by 0.1 eV, or by 0.3 for an early metal's d and 0.7 for a metal's p."}, "notes": ["The DFT code projects the states on free atoms' orbitals, made orthogonal by Löwdin's method, and our own script averages over energy, so counts and shares are approximate.", "A shell's centre is the mean energy of the middle 80% of its filled states, over all its element's atoms, and its marks are the means around their 10% and 90% points. Its count includes its share of the bonds, so a formally empty shell has one too.", "What a shell has below the lowest energy that is counted, as in the 2s bands of N, O and F, is left out, so its count can be short.", "Energies are from the valence-band top, and states are counted down to −12 eV. A shell may have gaps between its marks, so its centre is a mean and needn't be a level. Weight in a distant band can pull a mark far out, and the centre too.", "The U lowers the filled states of the shell that it acts on and raises the empty ones, so these figures depend on its size.", "The shares of the highest filled and the lowest empty state are means over any states that are degenerate with them. Those within 0.3 eV can differ, since a flatter band nearby can outweigh that state.", "The rest of the states lies in shells that aren't named, such as most elements' outer s, or in no orbital, as between the atoms. Most metals' empty p shells aren't projected on, so their neighbours' counts and shares take in part of that weight.", "The d shell of Ce is wide enough to take in part of the neighbours' states, so its weight in the filled states can be too high.", "These states are calculated without spin–orbit coupling, which would split Ce 4f.", "The remaining notes are on the crystal's structure and ground state.", "In our tests on UO₂, CeO₂ and CeF₃, the gap in r²SCAN+U was about 1 to 3 eV too narrow (against the measured gaps in Chen and Kaltsoyannis, J. Phys. Chem. C 126, 11426, 2022; Lukens et al., Chemical Science, 2023; and Itoh et al., Journal of Luminescence, 2009)."], "values": {"filled_shells": {"Ce 5d": {"electrons_per_atom": 1.3, "centre_eV": -3.49, "lower_mark_eV": -6.2, "upper_mark_eV": -1.1}, "Ce 4f": {"electrons_per_atom": 0.8, "centre_eV": -1.47, "lower_mark_eV": -4.2, "upper_mark_eV": -0.4}, "H 1s": {"electrons_per_atom": 0.6, "centre_eV": -4.19, "lower_mark_eV": -6.1, "upper_mark_eV": -1.8}, "C 2p": {"electrons_per_atom": 3.6, "centre_eV": -3.82, "lower_mark_eV": -6.8, "upper_mark_eV": -0.9}, "P 3p": {"electrons_per_atom": 1.2, "centre_eV": -4.74, "lower_mark_eV": -6.0, "upper_mark_eV": -2.9}, "O 2p": {"electrons_per_atom": 4.9, "centre_eV": -2.39, "lower_mark_eV": -5.4, "upper_mark_eV": -0.6}}, "shares_within_0.3_eV_of_the_valence_band_top_percent": {"O 2p": 90, "Ce 4f": 5, "C 2p": 1, "Ce 5d": 1, "the rest": 2}, "shares_within_0.3_eV_of_the_conduction_band_bottom_percent": {"Ce 4f": 95, "O 2p": 3, "the rest": 1}, "shares_of_the_highest_filled_state_percent": {"O 2p": 92, "Ce 4f": 4, "C 2p": 1, "Ce 5d": 1, "the rest": 2}, "shares_of_the_lowest_empty_state_percent": {"Ce 4f": 99, "O 2p": 1}}, "structure": {"cell": {"a": 8.391, "b": 13.757, "c": 5.347, "beta": 113.01}, "sites": [["Ce", "4g", 0, 0.233, 0], ["H", "4i", 0.0916, 0, 0.7566], ["H", "4i", 0.3102, 0, 0.982], ["C", "4i", 0.2244, 0, 0.7662], ["P", "8j", 0.2471, 0.3849, 0.369], ["O", "8j", 0.055, 0.362, 0.2903], ["O", "8j", 0.1449, 0.1192, 0.3266], ["O", "8j", 0.1966, 0.1925, 0.7909]], "relaxed_in": "r²SCAN+U (U = 1 eV on Ce)", "starting_structure": "a calculated one from the Materials Project"}, "ground_state": {"method": "r²SCAN+U", "program": "dft", "energy_above_hull_meV_per_atom": 124, "magnetic_order": "none"}, "run_times": {"this_property": ["r²SCAN+U single point with density of states (24 atoms, 5×5×5 k-mesh, 12×12×12 k-mesh for the density of states): 79 s on 16 vCPUs (AMD EPYC)."]}}